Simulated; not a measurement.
{"formula": "Li", "space_group": "Im-3m", "property": "relaxed structure and ground state", "method": {"name": "r²SCAN+D4", "program": "dft", "in_general": "The crystal is relaxed with density functional theory in a plane-wave PAW code, using r²SCAN+D4, with spin. That is r²SCAN, a meta-GGA functional, with the D4 correction for dispersion forces. DFT starts from a learned potential's guess (PET-MAD or PET-OMat) where that lies near the starting structure, and from the starting structure too where the guess goes far. A few collinear magnetic orders are tried wherever a moment survives, and the relaxation keeps the starting symmetry unless such an order lowers it. All this is at 0 K, for perfectly ordered crystals, without zero-point energy, spin–orbit coupling or a Hubbard U. D4 adds an attraction between pairs of atoms, whose strength goes by their elements, their numbers of neighbours and their estimated charges, and a term for triples. For many elements the pairs' strength can change abruptly with the number of neighbours, which put steps of up to 40 meV per atom in the energies of their measured crystals as we scaled the cells. Such steps turned up with Be, Na, Mg, K, Ca, Cr, Mn, Fe, Co, Ni, Rb, Sr, Tc, Ru, Pd, In, Sn, Cs, Ba, Eu, Re, Os, Tl and Pb, though seldom with some of them. Smaller ones, of up to about 7 meV per atom, also turned up with some of the other elements, most often Mo and W."}, "structure": {"cell": {"a": 3.472}, "sites": [["Li", "2a", 0, 0, 0]], "relaxed_in": "r²SCAN+D4", "starting_structure": "a measured one from the Crystallography Open Database", "before_relaxation": {"space_group": "Im-3m", "cell": {"a": 3.509}, "sites": [["Li", "2a", 0, 0, 0]]}}, "values": {"volume_Å3_per_atom": 20.94, "density_g_per_cm3": 0.55, "formation_energy_eV_per_atom": 0.0, "band_gap_eV": 0.0, "magnetic_order": "none"}, "measured": ["Measured at 293 K: a = 3.509 Å (Covington and Montgomery, The Journal of Chemical Physics, 1957; COD 9012448). The relaxed volume is 3.1% smaller."], "notes_on_the_results": {"notes": ["Relaxed Li: space group Im-3m, 1 atom in the primitive cell, 20.94 Å³ per atom, 0.55 g/cm³", "Neighbours: Li has 8 Li at 3.01 Å [cube].", "Formation energy: 0.000 eV per atom, from bcc Li (space group Im-3m).", "Magnetism: no moments survive from a start with parallel spins. The first, coarse run had moments, which died in the relaxation.", "Band gap (r²SCAN+D4): none, so it is a metal. The density of states at the Fermi level, averaged over about 0.1 eV, is 0.43 per eV per atom."]}, "run_times": {"this_calculation": ["r²SCAN+D4 single point (1 atom, 8×8×8 k-mesh, spin-polarised): 1 s on 4 vCPUs (AMD EPYC).", "r²SCAN+D4 relaxation, 3 runs (1 atom): from 2 s (22×22×22 k-mesh, 2 steps) to 6 s (16×16×16 k-mesh, spin-polarised, 5 steps) on 4 vCPUs (AMD EPYC), summing to 13 s.", "r²SCAN+D4 single point with band energies (1 atom, 13×13×13 k-mesh, bands at 331 k-points): 1 s on 4 vCPUs (AMD EPYC).", "Together these used 60 vCPU-seconds."]}}